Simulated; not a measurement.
{"formula": "MgZrSb2", "space_group": "Imm2", "property": "orbital make-up of the electronic states", "method": {"name": "r²SCAN+rVV10, with Löwdin's projections of the states", "program": "our DFT code", "known_error": "In our tests on 61 crystals, our DFT code and VASP agreed within 0.05 eV on a centre and 1 point on a share nine times in ten, but another choice of orbitals often changes a share by 10 to 60% of itself, and typically moves a centre by 0.1 eV, or by 0.3 for an early metal's d and 0.7 for a metal's p."}, "notes": ["Our DFT code projects the states on free atoms' orbitals, made orthogonal by Löwdin's method, and our own script averages over energy, so counts and shares are approximate.", "A shell's centre is the mean energy of the middle 80% of its filled states, over all its element's atoms, and its marks are the means around their 10% and 90% points. Its count includes its share of the bonds, so a formally empty shell has one too.", "Energies are from the Fermi level, and states are counted down to −17 eV. A shell may have gaps between its marks, so its centre is a mean and needn't be a level. Weight in a distant band can pull a mark far out, and the centre too.", "Densities of states are of both spins, and are converged to about 5%, except beside narrow peaks and in dips. Those at the Fermi level are averaged over about 0.1 eV, so beside a steep edge they take in its tail.", "The rest of the states lies in shells that aren't named, such as most elements' outer s, or in no orbital, as between the atoms. Most metals' empty p shells aren't projected on, so their neighbours' counts and shares take in part of that weight.", "These states are calculated without spin–orbit coupling, which would split Sb 5p."], "structure": {"cell": {"a": 4.081, "b": 13.472, "c": 7.484}, "sites": [["Mg", "4d", 0, 0.1213, 0], ["Zr", "4d", 0, 0.3717, 0.0147], ["Sb", "2a", 0, 0, 0.3461], ["Sb", "2b", 0, 0.5, 0.3281], ["Sb", "4d", 0, 0.2544, 0.6805]], "relaxed_in": "r²SCAN+rVV10", "starting_structure": "a calculated one from the Alexandria database"}, "values": {"filled_shells": {"Zr 4d": {"electrons_per_atom": 2.9, "centre_eV": -2.37, "lower_mark_eV": null, "upper_mark_eV": -0.7}, "Sb 5s": {"electrons_per_atom": 1.7, "centre_eV": -9.35, "lower_mark_eV": -10.2, "upper_mark_eV": -6.9}, "Sb 5p": {"electrons_per_atom": 4.1, "centre_eV": -2.53, "lower_mark_eV": -4.4, "upper_mark_eV": -0.9}}, "states_at_the_fermi_level_per_eV_per_atom": 0.22, "mean_states_per_eV_per_atom_in_ranges_from_the_fermi_level": {"−1.5 to 0 eV": 0.51, "−0.3 to 0 eV": 0.21, "0 to 0.3 eV": 0.3, "0 to 1.5 eV": 0.54}, "shares_at_the_fermi_level_percent": {"Zr 4d": 49, "Sb 5p": 40, "Sb 5s": 1, "the rest": 9}, "states_at_the_fermi_level_per_eV_per_atom_of_its_element": {"Zr 4d": 0.43, "Sb 5s": 0.005, "Sb 5p": 0.18}}, "ground_state": {"method": "r²SCAN+rVV10", "program": "our DFT code", "energy_above_hull_meV_per_atom": 62, "magnetic_order": "none"}, "notes_on_the_results": {"notes": ["Part of Zr 4d lies far down, among the s bands, which pull its lower mark down to −6.5 eV, so that isn't given as a value.", "Within 1.5 eV of the Fermi level the density of states, per eV and atom and averaged over about 0.1 eV, is highest (0.81) at +1.35 eV. Within 1.5 eV of the Fermi level it is lowest (0.21) at −0.05 eV."]}, "run_times": {"this_property": ["Our DFT code, r²SCAN+rVV10 single point with density of states (8 atoms, 9×9×9 k-mesh, 17×17×17 k-mesh for the density of states): 2.3 min on 16 vCPUs (Intel Xeon)."]}}